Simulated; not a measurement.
{"formula": "In2Ir2O7", "space_group": "Fd-3m", "property": "a calculation that gave no result", "of": {"calculation": "magnetocrystalline anisotropy", "settings": {"functional": "r2SCAN", "self-consistent": false}}, "method": {"name": "magnetocrystalline anisotropy, for the crystal as relaxed in r²SCAN", "program": "dft"}, "notes": ["The remaining notes are on the crystal's structure and ground state.", "Without a U, r²SCAN can turn an insulating oxide or halide with moments into a metal.", "The magnetic orders were compared without spin–orbit coupling, which is strong on Ir, and can change which is lowest.", "r²SCAN can give a metal moments that are too large, or that the real one lacks, and can choose the wrong order."], "caution": "The crystal's structure or ground state is in some doubt; see the notes after the results.", "structure": {"origin_choice": 2, "cell": {"a": 10.007}, "sites": [["In", "16c", 0, 0, 0], ["Ir", "16d", 0.5, 0.5, 0.5], ["O", "8a", 0.125, 0.125, 0.125], ["O", "48f", 0.4117, 0.125, 0.125]], "relaxed_in": "r²SCAN", "starting_structure": "a calculated one from the Alexandria database"}, "ground_state": {"method": "r²SCAN", "program": "dft", "energy_above_hull_meV_per_atom": 42, "magnetic_order": "ferromagnetic"}, "notes_on_the_results": {"notes": ["No orbital moments are given, since the spins' response to spin–orbit coupling could not be solved. By its cubic symmetry the crystal has no anisotropy of second order.", "The remaining notes are on the crystal's structure and ground state.", "The Ir ions lie on a symmetry axis and, by a rough count from the net moment, may have their d level partly filled. Uniform strains that split it led to no clearly lower state, but no run started from a Jahn–Teller distortion that alternates from ion to ion. So r²SCAN could have missed a gap that needs such a distortion, or an order of the orbitals or charges."]}, "run_times": {"this_calculation": ["r²SCAN single point with force-theorem magnetic anisotropy, stopped by an error (22 atoms, 6×6×6 k-mesh, spin-polarised): 31 s on 16 vCPUs (AMD EPYC)."]}}